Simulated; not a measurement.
{"formula": "CsCo2Se3", "space_group": "Cmcm", "property": "electric field gradients and quadrupole couplings", "method": {"name": "r²SCAN+rVV10", "program": "dft", "known_error": "In our tests on 74 crystals, none a known magnet or with a U, 83 quadrupole couplings lay typically 10% from the measured ones, but small ones can be far off, and in four salts with nearly degenerate d orbitals Fe's Mössbauer splittings were mostly 1.6 to 3 times too large."}, "notes": ["The gradients are for atoms at rest. Vzz is the tensor's principal value of largest size. A coupling is the size of eQVzz/h, for the isotope's tabulated quadrupole moment Q (Stone, IAEA, INDC(NDS)-0833, 2021). A site's number counts its element's sites in the structure's order.", "The gradients are those of the magnetic state, whose order, uneven filling of the orbitals or slight distortion can give a site a gradient or an asymmetry that the structure's symmetry forbids. Where it makes a site's atoms differ, the largest is given. An NQR line leaves out the hyperfine field of that order, which would split it.", "The remaining notes are on the crystal's structure and ground state.", "r²SCAN+rVV10 can give a metal moments that are too large, or that the real one lacks, and can choose the wrong order."], "caution": "Some of these results are doubtful; see the notes after them.", "structure": {"cell": {"a": 9.906, "b": 11.758, "c": 5.448}, "sites": [["Cs", "4c", 0, 0.1605, 0.25], ["Co", "8e", 0.3604, 0, 0], ["Se", "4c", 0, 0.6169, 0.25], ["Se", "8g", 0.2339, 0.8822, 0.25]], "relaxed_in": "r²SCAN+rVV10", "starting_structure": "a calculated one from the Open Quantum Materials Database"}, "values": {"sites": {"Cs": {"Vzz_1e21_V_per_m2": 3.32, "asymmetry": 0.91, "isotope": "133Cs", "quadrupole_coupling_size_MHz": 0.276, "highest_NQR_line_MHz": 0.054}, "Co": {"Vzz_1e21_V_per_m2": -3.26, "asymmetry": 0.83, "Vzz_axis": "at 67° to its shortest bond (to Se)", "isotope": "59Co", "quadrupole_coupling_size_MHz": 33.1, "highest_NQR_line_MHz": 6.57}, "Se1": {"Vzz_1e21_V_per_m2": -9.39, "asymmetry": 0.5}, "Se2": {"Vzz_1e21_V_per_m2": -4.93, "asymmetry": 0.55}}}, "ground_state": {"method": "r²SCAN+rVV10", "program": "dft", "energy_above_hull_meV_per_atom": 37, "magnetic_order": "antiferromagnetic"}, "notes_on_the_results": {"notes": ["By Löwdin's projections, Co's d orbitals hold 7.60 electrons, and dxy + dx²−y² − (dxz + dyz)/2 − dz² is −0.19, with z along the axis of Vzz. These counts move charge from anions to cations, so they compare only between sites with like neighbours, and to about 0.03 electron. A positive imbalance makes Vzz more positive, but uneven p orbitals, which aren't counted, often outweigh it.", "At Cs, Se1 and Se2, a coarser mesh of k-points may change the gradient by up to a quarter, or by 0.04 × 10²¹ V/m² where it is small.", "Where the asymmetry is near 1, Vzz's sign and axis say little.", "The remaining notes are on the crystal's structure and ground state.", "The ground state's bands, in r²SCAN+rVV10, touch or overlap only slightly, and that functional can close a real gap."]}, "run_times": {"this_property": ["r²SCAN+rVV10 single point with electric field gradients, 2 runs (12 atoms, spin-polarised): 2.2 min (288 k-points) and 4.6 min (588 k-points) on 16 vCPUs (Intel Xeon).", "r²SCAN+rVV10 single point (12 atoms, 360 k-points, spin-polarised): 3.0 min on 16 vCPUs (Intel Xeon).", "Together these used 2.6 vCPU-hours."]}}